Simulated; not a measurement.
{"formula": "Be3Mn4Si3O12Te", "space_group": "P-43n", "property": "electric field gradients and quadrupole couplings", "method": {"name": "r²SCAN+U (U = 1.7 eV on Mn)", "program": "dft", "known_error": "In our tests on 74 crystals, none a known magnet or with a U, 83 quadrupole couplings lay typically 10% from the measured ones, but small ones can be far off, and in four salts with nearly degenerate d orbitals Fe's Mössbauer splittings were mostly 1.6 to 3 times too large."}, "notes": ["The gradients are for atoms at rest. Vzz is the tensor's principal value of largest size. A coupling is the size of eQVzz/h, for the isotope's tabulated quadrupole moment Q (Stone, IAEA, INDC(NDS)-0833, 2021).", "Spin–orbit coupling is left out, which can move the gradients at and beside Te. In our tests it moved some heavy elements' by next to nothing, and Bi's in Bi₂Se₃ by over half.", "The gradients are those of the magnetic state, whose order, uneven filling of the orbitals or slight distortion can give a site a gradient or an asymmetry that the structure's symmetry forbids. Where it makes a site's atoms differ, the largest is given. An NQR line leaves out the hyperfine field of that order, which would split it.", "The remaining notes are on the crystal's structure and ground state.", "In our tests on oxides, the gap in r²SCAN with a U missed measured ones by 0.5 eV on average, and was about as often too wide as too narrow.", "With spin–orbit coupling a gap in r²SCAN+U is usually too narrow, so it needn't be nearer the real one than the gap without.", "r²SCAN+U can choose the wrong magnetic order, or give one to a crystal that really has none."], "caution": "Some of these results are doubtful; see the notes after them.", "structure": {"cell": {"a": 8.435}, "sites": [["Be", "6c", 0.25, 0.5, 0], ["Mn", "8e", 0.188, 0.188, 0.188], ["Si", "6d", 0.25, 0, 0.5], ["O", "24i", 0.0737, 0.356, 0.6443], ["Te", "2a", 0, 0, 0]], "relaxed_in": "r²SCAN+U (U = 1.7 eV on Mn)", "starting_structure": "a calculated one from the Materials Project"}, "values": {"sites": {"Be": {"Vzz_1e21_V_per_m2": 0.0}, "Mn": {"Vzz_1e21_V_per_m2": 1.26, "asymmetry": 0.01, "Vzz_axis": "along ⟨111⟩", "isotope": "55Mn", "quadrupole_coupling_size_MHz": 10.1, "highest_NQR_line_MHz": 3.02}, "Si": {"Vzz_1e21_V_per_m2": 0.56, "asymmetry": 0.0}, "O": {"Vzz_1e21_V_per_m2": -4.77, "asymmetry": 0.96, "isotope": "17O", "quadrupole_coupling_size_MHz": 2.95, "highest_NQR_line_MHz": 0.786}, "Te": {"Vzz_1e21_V_per_m2": 0.017, "asymmetry": 0.17}}}, "ground_state": {"method": "r²SCAN+U", "program": "dft", "energy_above_hull_meV_per_atom": 0, "magnetic_order": "antiferromagnetic"}, "notes_on_the_results": {"notes": ["Among the atoms of Mn, Vzz lies along 4 different directions.", "By Löwdin's projections, Mn's d orbitals hold 5.23 electrons, and dxy + dx²−y² − (dxz + dyz)/2 − dz² is −0.02, with z along the axis of Vzz. These counts move charge from anions to cations, so they compare only between sites with like neighbours, and to about 0.03 electron. A positive imbalance makes Vzz more positive, but uneven p orbitals, which aren't counted, often outweigh it.", "At Be, Vzz is under 0.005 in size, and is counted as zero.", "Where the asymmetry is near 1, Vzz's sign and axis say little.", "The remaining notes are on the crystal's structure and ground state.", "The ground state's band edges weren't searched for again with spin–orbit coupling, so its gap with that may be too wide."]}, "run_times": {"this_property": ["r²SCAN+U single point with electric field gradients (46 atoms, 5×5×5 k-mesh, spin-polarised): 2.3 min on 16 vCPUs (AMD EPYC).", "r²SCAN+U single point (46 atoms, 5×5×5 k-mesh, spin-polarised): 3.3 min on 16 vCPUs (AMD EPYC).", "Together these used 90 vCPU-minutes."]}}